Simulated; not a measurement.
{"film": "amorphous SiOCN with 11% H", "guest": "Ir", "charge": "0", "method": "Plane-wave PAW DFT in our DFT code, at Γ, in fixed periodic cells with one added atom of the guest. Many starts were proposed by a learned potential, and r²SCAN found every structure here, with a cutoff of 330 eV, coarse grids and a held total spin. Energies are single points at those structures, with a free spin and the program's search for lower electronic states, in r²SCAN, r²SCAN+rVV10 and PBEsol at 570 eV, and in HSE06 and DD-PBE0 at 510 eV. (The cutoffs are smooth, and the program's warnings quote their upper ends, 10% higher.) Another method may prefer another site, spin or path than r²SCAN's. DD-PBE0 is PBE0 with 1/ε∞ of exact exchange, here 0.36. A full shell with a wide gap was tested for a magnetic state only in r²SCAN. There is no spin–orbit coupling, and no thermal or zero-point term. A cell's highest filled and lowest empty Kohn–Sham levels are given where they lie at the guest, shifted for its images, which can put them outside the gap.", "cells": "The film is modelled by 5 periodic cells, with no surface, which were chosen from 12 for a low energy and a wide gap. Each was built from chosen groups, with no dangling bond, by Wooten, Winer and Weaire's bond switching on our own rough springs, at a chosen 2.25 g/cm³, so its chemistry is assumed, and a deposited film has more defects. The learned potential PET-MAD-S 1.6 then relaxed each, with or without a brief anneal, and kept whichever of 40 or more local disturbances lowered it, and r²SCAN+rVV10 relaxed it to zero stress. This record uses 3 of them.", "check_against_measurements": "This film and charge haven't been checked. In the method's main check, which it missed, singly charged ions' barriers in SiO₂ and As₂Se₃ were about a quarter too low. Six looser comparisons were from 56% too low to 31% too high, and four disputed or doubtful measurements were missed by factors of 2 to 9.", "known_errors": "Cells' barriers scatter by a median 21% of their mean. A missed chain leaves a barrier too high, and a missed site too low. Searched twice as hard from another seed, 11 barriers under 2.8 eV moved by a mean of 7% (37% at worst). Higher ones are usually too high: 11 moved by a mean of 12% (39% at worst), mostly downwards. The RPA, at r²SCAN's structures, differed from 113 full shells' barriers by a mean of 4%, and VASP's r²SCAN from 14 barriers by 1%. In cells four times as large, 9 barriers at charge +1 moved by a mean of 1.4%, and 3 other saddles weren't found again. Real films have rarer and deeper traps, and other defects, than a few small cells do.", "film_alone": {"atoms_in_a_cell": {"Si": 40, "O": 40, "N": 18, "C": 10, "H": 14}, "density_g_per_cm3": 2.35, "r²SCAN_permittivity_at_Γ_as_a_median_of_three_cells": {"static": 4.79, "optical": 2.75}, "gap_at_Γ_eV": {"r²SCAN": 4.75, "r²SCAN+rVV10": 4.66, "PBEsol": 4.15, "HSE06": 5.63, "DD-PBE0": 7.36}}, "definitions": "A cell's barrier is the highest top on the lowest chain of hops found that takes the guest from its lowest site to a site at least 10 Å away, and counts from the lowest site. The search, in r²SCAN, pulled the guest from the low sites in many directions, ran elastic bands between some of them, converged the saddles that mattered, and relaxed to both sides of each. The other methods were run only at the first site and r²SCAN's one or two highest tops, so they can miss their own highest. It's that atom's own barrier, with no field and no other defect. The charge is the whole cell's, and the barrier has no correction for its images. The film's strain energy is that of its atoms as they stand, with the guest taken away, over the untouched film. Its lasting change compares the last site with the first, each emptied and relaxed. Two of the film's atoms count as bonded up to 0.33 Å over their covalent radii's sum, unless both are Si, Ge, B or P and they share two or more N, O or C neighbours. A bond is listed as broken or made only if their distance also changes by over 0.5 Å, and a metal's contacts with metals, Si or Ge aren't listed.", "this_charge's_mean_energy_over_the_stablest_at_mid-gap_eV": {"r²SCAN": 0.0, "HSE06": 0.0}, "methods_spread_percent_of_r²SCAN's": 7, "methods_agree_on_the_cells'_order": true, "rates": {"about": "log₁₀ of the rate a second of such a move, from each method's mean barrier, with an assumed prefactor of 10¹³ a second, no field, and the film and the charge unchanged. An error of 0.2 eV is 1.5 powers of ten at 400 °C.", "100 °C": {"r²SCAN": -33.2, "r²SCAN+rVV10": -32.8, "PBEsol": -29.9, "HSE06": -30.8, "DD-PBE0": -32.2, "r²SCAN's_slowest_and_fastest_cells": [-39.9, -23.5]}, "400 °C": {"r²SCAN": -12.6, "r²SCAN+rVV10": -12.4, "PBEsol": -10.8, "HSE06": -11.3, "DD-PBE0": -12.1, "r²SCAN's_slowest_and_fastest_cells": [-16.3, -7.2]}}, "by_cell": {"cell 1": {"search": "12 paths that a learned potential proposed, 182 pulls (34 of them drawing together atoms of the film that had lost a bond) and 8 bands met 128 sites and 51 converged saddles, in 9,236 force calls, of which the last 3,982 gained little or nothing.", "r²SCAN": {"lowest_site": {"film's_bonds_changed": {"broken": {"Si–C": 1}}, "neighbours_Å": "C 1.97, O 2.13, Si 2.20", "guest's_Bader_charge_e": -0.5, "cell's_moment_μB": 1.0, "guest's_Hirshfeld_moment_μB": 0.83, "highest_filled_level": {"over_the_film's_valence_edge_eV": 0.88, "share_on_the_guest": 0.66}, "lowest_empty_level": {"over_the_film's_valence_edge_eV": 2.43, "share_on_the_guest": 0.72}, "film's_strain_energy_eV": 3.12, "atoms_within_3.6_Å_of_the_guest_xyz": "C -1.00 -1.06 -1.32; O 1.60 1.41 0.02; Si -0.24 -1.67 1.42; H -1.82 -0.41 -1.66; H -1.33 -2.08 -1.17; Si 0.41 -1.02 -2.52; O 1.11 0.52 -2.56; Si 2.31 0.99 -1.55; H -2.02 2.05 0.67; O -1.33 -1.23 2.52; N 1.25 -2.03 2.33; O -0.81 -3.15 0.92; O 1.49 -2.18 -2.19; Si 1.95 2.58 1.23; N -1.78 2.70 1.42; O 3.33 -0.23 1.30"}, "highest_top": {"distance_from_the_lowest_site_Å": 5.9, "film's_bonds_changed_since_then": {"made": {"Si–C": 1}}, "neighbours_Å": "H 1.96, N 2.12, Si 2.14", "guest's_Bader_charge_e": -0.31, "cell's_moment_μB": 1.0, "guest's_Hirshfeld_moment_μB": 0.85, "highest_filled_level": {"over_the_film's_valence_edge_eV": 1.9, "share_on_the_guest": 0.87}, "lowest_empty_level": {"over_the_film's_valence_edge_eV": 3.24, "share_on_the_guest": 0.7}, "film's_strain_energy_eV": 0.91, "atoms_within_3.6_Å_of_the_guest_xyz": "H -1.07 -0.47 -1.58; N 0.62 1.84 0.84; Si -1.14 1.81 -0.04; C -1.78 0.42 -1.43; H 1.39 2.08 0.20; H -2.72 0.01 -1.06; O -2.07 2.05 1.30"}, "hops": [{"top_eV": 2.38, "neighbours_at_the_top_Å": "N 2.12, Si 2.31, O 2.47", "next_site_eV": 0.12, "neighbours_there_Å": "C 2.03, Si 2.21, O 2.51, N 2.71", "guest_moves_Å": 3.4, "film's_largest_move_Å": 1.8, "lesser_sites_passed": 5}, {"top_eV": 1.47, "neighbours_at_the_top_Å": "H 1.64, C 1.94, Si 2.22, N 2.56", "next_site_eV": 0.24, "neighbours_there_Å": "H 1.53, C 1.92, Si 2.24, O 2.40, N 2.60", "guest_moves_Å": 0.1, "film's_largest_move_Å": 2.6}, {"top_eV": 1.39, "neighbours_at_the_top_Å": "H 1.67, C 1.95, Si 2.22, N 2.58", "next_site_eV": 0.12, "neighbours_there_Å": "C 2.03, Si 2.21, O 2.51, N 2.71", "guest_moves_Å": 0.1, "film's_largest_move_Å": 2.7}, {"top_eV": 1.51, "neighbours_at_the_top_Å": "C 1.84, Si 2.23, Si 2.52", "next_site_eV": 0.31, "neighbours_there_Å": "C 1.85, Si 2.27, Si 2.31, O 2.51", "guest_moves_Å": 2.2, "film's_largest_move_Å": 3.0, "lesser_sites_passed": 2}, {"top_eV": 2.7, "neighbours_at_the_top_Å": "H 1.96, N 2.12, Si 2.14", "next_site_eV": 0.18, "neighbours_there_Å": "C 2.03, Si 2.23, N 2.24, O 2.58", "guest_moves_Å": 5.6, "film's_largest_move_Å": 2.5, "lesser_sites_passed": 3}, {"top_eV": 1.4, "neighbours_at_the_top_Å": "H 1.55, C 2.01, O 2.22, N 2.29", "next_site_eV": 1.22, "neighbours_there_Å": "H 1.54, C 2.02, O 2.20, N 2.37, O 2.56, Si 2.65", "guest_moves_Å": 0.9, "film's_largest_move_Å": 3.1, "lesser_sites_passed": 1}], "film's_bonds_changed_at_the_end": {"broken": {"C–H": 1}, "made": {"Si–C": 1}}, "lasting_change_in_the_film_eV": 0.0}}, "cell 2": {"search": "9 paths that a learned potential proposed, 583 pulls (120 of them drawing together atoms of the film that had lost a bond) and 18 bands met 218 sites and 60 converged saddles, in 20,674 force calls, of which the last 7,571 gained little or nothing.", "r²SCAN": {"lowest_site": {"film's_bonds_changed": {"broken": {"Si–C": 2}}, "neighbours_Å": "C 2.04, C 2.12, Si 2.21, Si 2.34, Si 2.35, N 2.41", "guest's_Bader_charge_e": -1.0, "cell's_moment_μB": 1.0, "guest's_Hirshfeld_moment_μB": 0.37, "highest_filled_level": {"over_the_film's_valence_edge_eV": 1.05, "share_on_the_guest": 0.34}, "lowest_empty_level": {"over_the_film's_valence_edge_eV": 2.4, "share_on_the_guest": 0.35}, "film's_strain_energy_eV": 4.2, "atoms_within_3.6_Å_of_the_guest_xyz": "C -0.23 1.91 0.67; C -0.94 -1.85 -0.46; Si -0.03 0.70 2.10; Si -0.63 1.87 -1.26; Si 2.17 0.89 -0.17; N -0.97 0.35 -2.18; Si -2.07 -0.85 -1.53; Si 0.57 -2.88 -0.66; O 1.81 -2.08 -1.28; N -3.18 0.00 -0.44; N 3.09 -0.07 0.99; O 1.38 0.66 2.92; C 2.66 0.59 -1.98; Si -1.86 -2.67 0.88; Si 2.43 -0.53 2.52; O 2.58 2.49 -0.03"}, "highest_top": {"distance_from_the_lowest_site_Å": 8.8, "film's_bonds_changed_since_then": {"made": {"Si–C": 2}}, "neighbours_Å": "O 2.06, N 2.20, Si 2.29, H 2.31", "guest's_Bader_charge_e": -0.17, "cell's_moment_μB": 1.0, "guest's_Hirshfeld_moment_μB": 0.88, "highest_filled_level": {"over_the_film's_valence_edge_eV": 1.7, "share_on_the_guest": 0.73}, "lowest_empty_level": {"over_the_film's_valence_edge_eV": 3.23, "share_on_the_guest": 0.5}, "film's_strain_energy_eV": 0.88, "atoms_within_3.6_Å_of_the_guest_xyz": "O -1.33 -0.95 -1.25; N 1.56 0.57 -1.44; Si 1.82 -1.14 -0.78; H -2.02 1.10 0.12; H 1.62 -1.18 1.56; N 2.36 -1.08 0.88; Si -2.11 0.29 -2.10; Si 0.69 0.76 -2.90; C -2.87 1.00 -0.59; N 1.11 -2.49 -1.61; N -0.98 1.27 -2.96; Si -1.96 -2.51 -1.24; Si 2.97 1.53 -1.25"}, "hops": [{"top_eV": 2.0, "neighbours_at_the_top_Å": "C 2.07, N 2.26, C 2.35, Si 2.36, Si 2.44, Si 2.46, Si 2.71", "next_site_eV": 1.14, "neighbours_there_Å": "C 2.13, C 2.28, N 2.34, Si 2.36, Si 2.36, Si 2.55", "guest_moves_Å": 1.6, "film's_largest_move_Å": 1.5, "lesser_sites_passed": 2}, {"top_eV": 3.28, "neighbours_at_the_top_Å": "C 1.77, Si 2.19, Si 2.25, Si 2.29, Si 2.84", "next_site_eV": 1.66, "neighbours_there_Å": "C 1.97, C 2.09, Si 2.25, Si 2.28, Si 2.34, Si 2.36", "guest_moves_Å": 3.2, "film's_largest_move_Å": 1.6, "lesser_sites_passed": 2}, {"top_eV": 3.72, "top_is": "the highest point of a pull or a band, as no saddle converged", "neighbours_at_the_top_Å": "C 2.00, O 2.23, Si 2.24, C 2.29, Si 2.29, Si 2.40", "next_site_eV": 2.42, "neighbours_there_Å": "H 2.08, C 2.10, O 2.24, Si 2.27, N 2.28, Si 2.45", "guest_moves_Å": 2.2, "film's_largest_move_Å": 0.8, "lesser_sites_passed": 1}, {"top_eV": 3.69, "top_is": "the highest point of a pull or a band, as no saddle converged", "neighbours_at_the_top_Å": "H 1.94, O 2.13, N 2.16, Si 2.29, C 2.72", "next_site_eV": 0.72, "neighbours_there_Å": "C 1.92, Si 2.19, Si 2.23, O 2.41, N 2.41", "guest_moves_Å": 2.2, "film's_largest_move_Å": 2.4, "lesser_sites_passed": 1}, {"top_eV": 3.48, "neighbours_at_the_top_Å": "H 1.86, Si 2.31, O 2.34", "next_site_eV": 1.99, "neighbours_there_Å": "H 1.56, C 2.02, O 2.25", "guest_moves_Å": 2.6, "film's_largest_move_Å": 2.3, "lesser_sites_passed": 2}, {"neighbours_at_the_top_Å": "O 2.06, N 2.20, Si 2.29, H 2.31", "next_site_eV": 3.15, "neighbours_there_Å": "N 2.11, N 2.22, Si 2.35, Si 2.51", "guest_moves_Å": 2.8, "film's_largest_move_Å": 1.8, "lesser_sites_passed": 4}], "film's_bonds_changed_at_the_end": {"made": {"Si–C": 2}}, "lasting_change_in_the_film_eV": 0.0}}, "cell 3": {"search": "8 paths that a learned potential proposed, 335 pulls (92 of them drawing together atoms of the film that had lost a bond) and 12 bands met 155 sites and 41 converged saddles, in 13,637 force calls, of which the last 7,522 gained little or nothing.", "r²SCAN": {"lowest_site": {"film's_bonds_changed": {"broken": {"Si–C": 1, "C–H": 1}}, "neighbours_Å": "H 1.54, C 1.88, Si 2.26, O 2.40", "guest's_Bader_charge_e": -0.33, "cell's_moment_μB": 1.0, "guest's_Hirshfeld_moment_μB": 0.33, "highest_filled_level": {"over_the_film's_valence_edge_eV": 1.86, "share_on_the_guest": 0.38}, "lowest_empty_level": {"over_the_film's_valence_edge_eV": 3.32, "share_on_the_guest": 0.34}, "film's_strain_energy_eV": 5.86, "atoms_within_3.6_Å_of_the_guest_xyz": "H 0.52 -1.44 0.20; C 0.81 0.57 1.60; Si 1.89 -0.14 -1.23; O -1.46 1.91 0.05; H 1.71 0.04 1.92; Si -2.66 1.06 -0.71; O 1.70 -1.41 -2.26; O -3.16 0.00 0.41; O 3.26 -0.26 -0.32; Si 0.31 1.95 2.68; N -2.59 0.18 -2.14; N 2.33 1.19 -2.28"}, "highest_top": {"distance_from_the_lowest_site_Å": 7.1, "film's_bonds_changed_since_then": {"made": {"Si–C": 1, "C–H": 1}}, "neighbours_Å": "O 2.12, N 2.19, Si 2.30, N 2.42, N 2.49", "guest's_Bader_charge_e": -0.12, "cell's_moment_μB": 1.0, "guest's_Hirshfeld_moment_μB": 0.75, "highest_filled_level": {"over_the_film's_valence_edge_eV": 2.18, "share_on_the_guest": 0.56}, "lowest_empty_level": {"over_the_film's_valence_edge_eV": 3.66, "share_on_the_guest": 0.58}, "film's_strain_energy_eV": 1.45, "atoms_within_3.6_Å_of_the_guest_xyz": "O 1.40 -1.48 0.59; N 1.16 0.62 -1.76; Si -0.32 1.83 -1.34; N -1.70 0.72 -1.57; N -0.07 1.50 1.99; Si 0.29 -2.70 0.06; H 2.01 1.10 -1.50; Si -1.53 2.26 1.43; Si -0.20 0.21 3.15; O -0.23 -1.23 -2.99; N -2.85 1.15 1.06; C -1.01 3.13 -0.09; Si 1.29 -0.58 -3.00; O 0.80 -1.06 3.10; C -1.53 -2.97 -0.53; Si -1.55 -0.23 -3.03; H -1.52 -2.65 -1.58; O -1.69 -0.38 2.97; Si -3.19 1.20 -0.70; Si 3.01 -1.49 0.96"}, "hops": [{"top_eV": 3.18, "neighbours_at_the_top_Å": "H 1.52, N 2.07, O 2.39, Si 2.40", "next_site_eV": 1.8, "neighbours_there_Å": "H 1.54, N 1.92, H 1.92, H 2.01, O 2.51", "guest_moves_Å": 3.8, "film's_largest_move_Å": 1.8, "lesser_sites_passed": 4}, {"top_eV": 2.92, "neighbours_at_the_top_Å": "H 1.53, N 1.91, H 2.10", "next_site_eV": 1.42, "neighbours_there_Å": "H 1.57, N 2.00, O 2.15, N 2.35", "guest_moves_Å": 2.4, "film's_largest_move_Å": 1.7}, {"top_eV": 3.33, "neighbours_at_the_top_Å": "H 1.52, N 2.01, N 2.06, O 2.46", "next_site_eV": 1.42, "neighbours_there_Å": "H 1.51, N 1.91, N 2.27, N 2.29, Si 2.32, O 2.40", "guest_moves_Å": 1.8, "film's_largest_move_Å": 2.5}, {"top_eV": 2.28, "neighbours_at_the_top_Å": "H 1.59, N 1.91, N 2.24, Si 2.25, O 2.45", "next_site_eV": 1.15, "neighbours_there_Å": "N 1.96, Si 2.21, N 2.24, O 2.52", "guest_moves_Å": 0.2, "film's_largest_move_Å": 2.6}, {"top_eV": 3.63, "neighbours_at_the_top_Å": "O 2.12, N 2.19, Si 2.30, N 2.42, N 2.49", "next_site_eV": 1.32, "neighbours_there_Å": "C 2.04, Si 2.26, N 2.37, N 2.43, Si 2.61", "guest_moves_Å": 3.4, "film's_largest_move_Å": 1.9, "lesser_sites_passed": 5}, {"top_eV": 3.29, "neighbours_at_the_top_Å": "O 2.12, N 2.12, Si 2.30, Si 2.33, C 2.60", "next_site_eV": 2.12, "neighbours_there_Å": "O 1.88, N 2.05, Si 2.24, Si 2.27", "guest_moves_Å": 2.3, "film's_largest_move_Å": 1.1}], "film's_bonds_changed_at_the_end": {"broken": {"Si–N": 1, "Si–O": 1}, "made": {"Si–C": 1, "C–H": 1}}, "lasting_change_in_the_film_eV": 0.0}}}, "run_times": ["further relaxations at one charge, in r²SCAN at the searches' cutoff, in our DFT code, 3 runs (123 atoms): 131 to 151 s each on one H100.", "a stretch of the search for hops, in r²SCAN at the searches' cutoff, in our DFT code, 6 runs (123 atoms): 905 to 4,159 s each on one H100.", "searches for saddles and their ends with a learned potential, and not DFT, 6 runs (123 atoms): 197 to 353 s each on one shared H100.", "saddles from proposed paths, in r²SCAN at the searches' cutoff, in our DFT code, 3 runs (123 atoms): 346 to 505 s each on one H100.", "bands that could complete a lower chain, in r²SCAN at the searches' cutoff, in our DFT code, 3 runs (123 atoms): 102 to 168 s each on one H100.", "single points in r²SCAN, with the search for lower states, in our DFT code, 9 runs (122 to 123 atoms): 162 to 537 s each on 8 vCPUs (AMD EPYC 9755).", "single points in r²SCAN, then r²SCAN+rVV10, then PBEsol, with the search for lower states, in our DFT code, 7 runs (123 atoms): 173 to 232 s each on 8 vCPUs (AMD EPYC 9755).", "single points in HSE06, then DD-PBE0, with the search for lower states, in our DFT code, 7 runs (123 atoms): 28 to 34 s each on one H100.", "relaxations of the film with the guest taken out, in r²SCAN at the searches' cutoff, in our DFT code, 3 runs (122 atoms): 160 to 251 s each on 4 vCPUs (AMD EPYC 9755)."]}